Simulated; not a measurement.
{"formula": "C15H19NO3S", "space_group": "P-1", "property": "band gap", "method": {"name": "HSE06, without phonons or spin–orbit coupling, but for the values that name the coupling", "program": "dft", "known_error": "In our tests on crystals of molecules or rare-gas atoms, HSE06's gap was 2 to 4.6 eV narrower than our G₀W₀'s and 3.8 narrower than one measured band gap, though 0.3 above one edge of absorption."}, "notes": ["HSE06's band edges were sought on its k-mesh, at points where the ground state's bands lie at or near their edges, and where its own levels pointed to a narrower gap. So a place that symmetry doesn't fix is usually taken from those bands, and is only rough.", "Coordinates of k are in the reciprocal axes of the conventional cell."], "values": {"band_gap_eV": 4.76, "gap_type": "direct", "valence_top_at": "near k = (−0.49, 0.21, 0.43)", "conduction_bottom_at": "near k = (−0.49, 0.21, 0.43)", "least_direct_gap_eV": 4.76, "band_gap_with_spin_orbit_eV": 4.76}, "structure": {"cell": {"a": 7.625, "b": 9.454, "c": 9.601, "alpha": 94.41, "beta": 102.05, "gamma": 97.64}, "sites": [["C", "2i", 0.0183, 0.0173, 0.1954], ["C", "2i", 0.0279, 0.2119, 0.6853], ["C", "2i", 0.0912, 0.9103, 0.2735], ["C", "2i", 0.1323, 0.1317, 0.1622], ["C", "2i", 0.139, 0.1683, 0.5766], ["C", "2i", 0.2027, 0.5438, 0.1204], ["C", "2i", 0.2199, 0.4062, 0.4804], ["C", "2i", 0.2444, 0.8877, 0.9142], ["C", "2i", 0.264, 0.5315, 0.7327], ["C", "2i", 0.2789, 0.9249, 0.3196], ["C", "2i", 0.2811, 0.3011, 0.5877], ["C", "2i", 0.2994, 0.3746, 0.7446], ["C", "2i", 0.3195, 0.1428, 0.21], ["C", "2i", 0.3938, 0.0405, 0.29], ["C", "2i", 0.4848, 0.3739, 0.8399], ["H", "2i", 0.0611, 0.7147, 0.3635], ["H", "2i", 0.0557, 0.141, 0.4682], ["H", "2i", 0.0769, 0.2114, 0.0982], ["H", "2i", 0.0714, 0.3951, 0.4531], ["H", "2i", 0.1131, 0.4886, 0.1801], ["H", "2i", 0.1202, 0.5317, 0.731], ["H", "2i", 0.1686, 0.6508, 0.1056], ["H", "2i", 0.1981, 0.7841, 0.8494], ["H", "2i", 0.2114, 0.882, 1.0192], ["H", "2i", 0.1927, 0.4818, 0.0175], ["H", "2i", 0.2026, 0.0753, 0.608], ["H", "2i", 0.2242, 0.2254, 0.869], ["H", "2i", 0.2711, 0.39, 0.3836], ["H", "2i", 0.335, 0.8436, 0.3818], ["H", "2i", 0.3439, 0.6051, 0.8234], ["H", "2i", 0.3901, 0.9157, 0.9274], ["H", "2i", 0.4056, 0.2323, 0.1825], ["H", "2i", 0.4113, 0.2744, 0.573], ["H", "2i", 0.4604, 0.9506, 0.672], ["O", "2i", 0.1657, 0.998, 0.8425], ["O", "2i", 0.3828, 0.5531, 0.2086], ["O", "2i", 0.4897, 0.6848, 0.0511], ["N", "2i", 0.1623, 0.2949, 0.8071], ["S", "2i", 0.3139, 0.5853, 0.5674]], "relaxed_in": "r²SCAN+rVV10", "starting_structure": "a measured one from the Crystallography Open Database"}, "ground_state": {"method": "r²SCAN+rVV10", "program": "dft", "energy_above_hull_meV_per_atom": 178, "band_gap_eV": 3.8, "magnetic_order": "none"}, "notes_on_the_results": {"notes": ["The valence bands are as high at the zone-boundary point k = (−0.5, 0.5, 0.5), to within 0.01 eV.", "The conduction bands are as low at a point near k = (−0.28, 0.04, 0.29), to within 0.01 eV.", "Spin–orbit coupling doesn't change the gap in r²SCAN on this structure, and so is taken not to change HSE06's.", "The remaining notes are on the crystal's structure and ground state.", "Its volume ends 7% smaller than in the measured structure from which it began. The calculation leaves out thermal and zero-point expansion."]}, "run_times": {"this_property": ["HSE06 single point with band energies (78 atoms, 12 k-points, bands at 8 k-points): 54 s on 32 vCPUs (Intel Xeon).", "r²SCAN single point, 2 runs (78 atoms): 8 s (18 k-points) and 16 s (72 k-points) on 16 vCPUs (AMD EPYC).", "r²SCAN single point with band energies, 3 runs (78 atoms, 18 k-points): from 18 s (bands at 52 k-points) to 25 s (bands at 78 k-points) on 16 vCPUs, summing to 62 s.", "r²SCAN+SOC single point with band energies (78 atoms, 18 k-points, with a search for the band edges over many further k-points): 30 s on 16 vCPUs (AMD EPYC).", "Together these used 60 vCPU-minutes.", "Of these, the runs added for a study of the band edges with spin–orbit coupling (methods run: r²SCAN, r²SCAN+SOC) used 31 vCPU-minutes.", "A calculation may also rest on runs that weren't added for it."]}}